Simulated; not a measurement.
{"title": "HCl breaking the Si–Ge dimer bond of (*Ge)₂(*GeCl)SiCl, on Si(100)-(2×1), with one Cl on each dimer atom", "sort": "cleavage of a dimer bond", "process": "chemical etching, by neutral molecules or atoms in a vacuum, with no ions, light or solvent", "equation": "(*Ge)₂(*GeCl)SiCl + HCl(g) → (*Ge)₂SiCl₂ + *GeHCl", "notation": "A star marks an atom that is bound to the rest of the solid, a dot a dangling bond, and (g) one molecule or atom in the gas.", "surface": "Si(100)-(2×1), with one Cl on each dimer atom. Ge took the place of three of the Si atoms that bind the reacting atom to the solid.", "molecules": ["HCl, hydrogen chloride"], "series": [{"series": "A molecule breaks one of a surface atom's bonds (the proton's relay: none; the surface: Si(100)-(2×1), with one Cl on each dimer atom; the site: 1; the bond: to *GeCl (a dimer bond); the atom's end groups: Cl; the atom's bonds to the solid: 3; the atom's replaced neighbours: 3 Ge)", "what_changes": "the etchant", "here": "HCl"}, {"series": "A molecule breaks one of a surface atom's bonds (the etchant: HCl; the proton's relay: none; the surface: Si(100)-(2×1), with one Cl on each dimer atom; the site: 1; the atom's end groups: Cl; the atom's bonds to the solid: 3; the atom's replaced neighbours: 3 Ge; the kind of bond: one to the solid)", "what_changes": "the bond", "here": "to *GeCl (a dimer bond)"}, {"series": "A molecule breaks one of a surface atom's bonds (the etchant: HCl; the proton's relay: none; the surface: Si(100)-(2×1), with one Cl on each dimer atom; the site: 1; the atom's end groups: Cl; the atom's bonds to the solid: 3; the kind of bond: one to the solid)", "what_changes": "the atom's replaced neighbours, and where an atom has unlike bonds the one that breaks", "here": "3 Ge, bond to *GeCl (a dimer bond)"}, {"series": "A molecule breaks one of a surface atom's bonds (the etchant: HCl; the proton's relay: none; the surface: Si(100)-(2×1), with one Cl on each dimer atom; the site: 1; the atom's end groups at first: Cl; the atom's replaced neighbours: 3 Ge; the kind of bond: one to the solid; the earlier steps' gas: Cl₂)", "what_changes": "the number of earlier steps on that atom, and where an atom has unlike bonds the one that breaks", "here": "0, (*Ge)₂(*GeCl)SiCl, bond to *GeCl (a dimer bond)"}, {"series": "A molecule breaks one of a surface atom's bonds (the etchant: HX; the proton's relay: none; the surface: Si(100)-(2×1), with one X on each dimer atom; the site: 1; the bond: to *GeX (a dimer bond); the atom's end groups: X; the atom's bonds to the solid: 3; the atom's replaced neighbours: 3 Ge)", "what_changes": "the halogen X", "here": "Cl"}], "method": {"slab": "The slab was cut from the bulk crystal, with 7 atomic layers and an H-capped back. The lowest 2 layers and their H are held. For this record DFT relaxed all but the 32 held atoms of the slab's 80 (Ge₃Si₅₃H₁₆Cl₈), in a periodic cell of 10.87 by 10.87 Å at 90° (1.18 nm²) that is 27.5 Å high.", "dft": "Plane-wave PAW DFT, with a cutoff of 510 eV (around which the plane waves fade out), a 2×2 mesh of k-points shifted from Γ by 0.5 and 0.5 of a step, Gaussian smearing of 0.01 eV and a dipole correction. Each gas is one molecule in a box, at the same cutoff. Structures were converged on r²SCAN+rVV10's own forces, to 0.03 eV/Å unless a doubt says otherwise, by our optimiser, in which a learned potential only chooses the next point. Each energy is then a single point with a search for lower electronic states, magnetic ones included. The values in HSE06-D3(BJ), rev-vdW-DF2, RPBE and ωB97M-V are such single points on r²SCAN+rVV10's structures, and not those methods' own minima or saddles. RPBE has no dispersion term, so can put a state that dispersion binds, as it does a large adsorbed molecule, far too high.", "search": "Paths were searched with the potential PET-MAD (PET-MAD-S 1.6, learned from r²SCAN without spin), with D3(BJ) added. From 1 choice of reacting atoms it relaxed 103 poses with the bonds half made, tried to climb from 9 of them to saddles, and drove the bonds from 26 other starts, and found 1 path. 3 of the lowest paths were then tried in DFT. The record gives one that runs downhill from the gas if there is one, and otherwise the lowest, preferring those without side reactions. Each saddle has a negative curvature in DFT, and was followed down on both sides. A lower path, or another reaction altogether, may exist. Any barrier between the gas and the path's start wasn't searched for in DFT. Beside those counts, a second search from 25 new starts, with another learned potential, offered DFT two further paths.", "zero_point_terms": "They are harmonic, from the vibrations of 10 atoms at and around the reacting bonds, with all the others held.", "warnings": "The optimiser's points go through the program's interface for dynamics, which can warn of a trajectory's energy whenever the search jumps to an unrelated structure. A real change of electronic state at a given structure shows against its single point, and is then listed as a doubt."}, "known_errors": ["Where 17 saddles from the same search were set against experiments, mostly for small molecules on silicon and metals, r²SCAN+rVV10's energy from the gas was off by 0.38 eV on average (70% of their mean size), and too low in 16. Against seven measured activation energies of eliminations from silanes, halodisilanes and germanes in the gas, r²SCAN+rVV10 with zero-point terms was off by 0.18 eV on average (8%), and missed our mark on the changes between like reactions (0.28 eV off, or about 100% of their mean size). On those molecules ωB97M-V (7%) and CCSD(T) (5%) met our marks. The highest step of one atom's removal didn't predict the measured activation energies of eight whole etches of Si and SiO₂, and missed our mark. Three of those, all by halogens or their atoms, had a stage for which no path to a stable product was found, and the other five were off by 0.8 eV on average (about 80%).", "In a random 44 steps with a whole barrier, a harder search from another seed moved that by a mean 0.04 eV (3%), and lowered no highest saddle by over 0.05 eV, but in two it found only a barrier 0.3 or 0.5 eV (5 or 48%) higher. Of eight with a partial or stray path, it lowered one by 1.05 eV (75% of those barriers' mean). Of 11 with no barrier, it gave a saddle in one. ", "Energies are electronic ones, extrapolated to no smearing, with no zero-point, thermal or entropy terms and no spin–orbit coupling. They hold for this slab and coverage, and the slab's size wasn't varied for this case."], "reacting_bonds": {"mechanism_searched": "The reacting Si atom gains Cl, and the Ge atom from which it parts gains H.", "site_and_mechanism": "directly", "bonds_to_form": ["Si49–Cl81", "Ge52–H82"], "bonds_to_break": ["Cl81–H82", "Si49–Ge52"]}, "outcome": "One saddle was found on the path.", "values": [{"quantity": "barrier", "definition": "The energy of the saddle less that of the path's start.", "eV": {"r²SCAN+rVV10": 1.72, "HSE06-D3(BJ)": 1.87, "rev-vdW-DF2": 1.62, "RPBE": 2.3, "ωB97M-V": 1.96}, "agreement": "The slab's 4 methods with dispersion span 0.34 eV, or 20% of r²SCAN+rVV10's value.", "zero_point_term_to_add_eV": {"r²SCAN+rVV10": -0.06}}, {"quantity": "saddle's energy from the gas", "definition": "The energy of the saddle less that of the reactants apart. It's negative where the saddle lies below the gas's level.", "eV": {"r²SCAN+rVV10": 1.54, "HSE06-D3(BJ)": 1.68, "rev-vdW-DF2": 1.45, "RPBE": 2.32, "ωB97M-V": 1.79}, "agreement": "The slab's 4 methods with dispersion agree on the sign, and span 0.34 eV, or 22% of r²SCAN+rVV10's value. RPBE, without dispersion, has the same sign as r²SCAN+rVV10.", "zero_point_term_to_add_eV": {"r²SCAN+rVV10": -0.03}}, {"quantity": "reverse barrier", "definition": "The energy of the saddle less that of the path's end.", "eV": {"r²SCAN+rVV10": 1.48, "HSE06-D3(BJ)": 1.61, "rev-vdW-DF2": 1.32, "RPBE": 1.34, "ωB97M-V": 1.78}, "agreement": "The slab's 4 methods with dispersion span 0.46 eV, or 31% of r²SCAN+rVV10's value.", "zero_point_term_to_add_eV": {"r²SCAN+rVV10": -0.08}}, {"quantity": "adsorption energy", "definition": "The energy of the path's start less that of the reactants apart. It's negative where the gas binds, before it reacts. Only places near the reacting sites were searched.", "eV": {"r²SCAN+rVV10": -0.18, "HSE06-D3(BJ)": -0.2, "rev-vdW-DF2": -0.17, "RPBE": 0.02, "ωB97M-V": -0.17}, "agreement": "The slab's 4 methods with dispersion agree on the sign, and span 0.03 eV, or 17% of r²SCAN+rVV10's value.", "zero_point_term_to_add_eV": {"r²SCAN+rVV10": 0.03}}, {"quantity": "reaction energy", "definition": "The energy of the path's end less that of the reactants apart. It's negative where the step releases energy. The product is the minimum in which this path ends, and may not be the lowest.", "eV": {"r²SCAN+rVV10": 0.05, "HSE06-D3(BJ)": 0.06, "rev-vdW-DF2": 0.13, "RPBE": 0.98, "ωB97M-V": 0.01}, "agreement": "The slab's 4 methods with dispersion agree on the sign, and span 0.12 eV. RPBE, without dispersion, has the same sign as r²SCAN+rVV10.", "zero_point_term_to_add_eV": {"r²SCAN+rVV10": 0.06}}, {"quantity": "reaction energy to the lowest product found", "definition": "The same equation's energy, to the lowest product found, which was built from another form of it by exchanging the places of unlike groups on one or two atoms, and relaxed by DFT. No path to that product was calculated. This case's series take this value. Its route or site: directly. In it Si49 is bonded to Cl73, Cl81, Ge48 and Ge41; Ge52 is bonded to H82, Cl76, Si44 and Si43; Cl81 is bonded to Si49; H82 is bonded to Ge52.", "eV": {"r²SCAN+rVV10": -0.17, "HSE06-D3(BJ)": -0.16, "rev-vdW-DF2": -0.07, "RPBE": 0.85, "ωB97M-V": -0.31}, "agreement": "The slab's 4 methods with dispersion agree on the sign, and span 0.24 eV, or 141% of r²SCAN+rVV10's value. RPBE, without dispersion, has the opposite sign to r²SCAN+rVV10."}], "rate_constants": {"about": "log₁₀ of rates in s⁻¹ over one saddle at one site, by harmonic transition-state theory. Each takes its method's energies, and r²SCAN+rVV10's quantum vibrations of the atoms that the zero-point terms cover, with those under 50 cm⁻¹ raised to that. The spread is that of the methods with dispersion. It isn't the whole error, since tunnelling, other paths, anharmonic motion and the other atoms' entropy are left out. None is given where a barrier is too low for the theory, or from a molecule that the method binds by under 3kT. They haven't been checked against measurements, and aren't rates of growth or etching.", "tables": [{"of": "From the gas over the saddle. It's for a free site and an ideal gas at 1 Torr, and holds while adsorbed molecules mostly desorb again. None is given where they would mostly fill the site.", "rates": [{"celsius": 25, "log10_per_second": {"r²SCAN+rVV10": -23.0, "HSE06-D3(BJ)": -25.4, "rev-vdW-DF2": -21.6, "RPBE": -36.3, "ωB97M-V": -27.2}, "spread_in_decades": 5.6}, {"celsius": 250, "log10_per_second": {"r²SCAN+rVV10": -12.0, "HSE06-D3(BJ)": -13.4, "rev-vdW-DF2": -11.2, "RPBE": -19.6, "ωB97M-V": -14.4}, "spread_in_decades": 3.2}, {"celsius": 600, "log10_per_second": {"r²SCAN+rVV10": -6.1, "HSE06-D3(BJ)": -6.9, "rev-vdW-DF2": -5.6, "RPBE": -10.6, "ωB97M-V": -7.5}, "spread_in_decades": 1.9}]}, {"of": "From the path's start over the saddle. The molecule can desorb instead, so this doesn't rank gases by how readily they react.", "rates": [{"celsius": 25, "log10_per_second": {"r²SCAN+rVV10": -16.6, "HSE06-D3(BJ)": -19.2, "rev-vdW-DF2": -14.9, "RPBE": null, "ωB97M-V": -20.7}, "spread_in_decades": 5.8}, {"celsius": 250, "log10_per_second": {"r²SCAN+rVV10": -4.7, "HSE06-D3(BJ)": -6.2, "rev-vdW-DF2": -3.7, "RPBE": null, "ωB97M-V": -7.0}, "spread_in_decades": 3.3}]}, {"of": "Backwards from the path's end over the saddle.", "rates": [{"celsius": 25, "log10_per_second": {"r²SCAN+rVV10": -11.0, "HSE06-D3(BJ)": -13.2, "rev-vdW-DF2": -8.3, "RPBE": -8.6, "ωB97M-V": -16.0}, "spread_in_decades": 7.7}, {"celsius": 250, "log10_per_second": {"r²SCAN+rVV10": -0.6, "HSE06-D3(BJ)": -1.9, "rev-vdW-DF2": 0.9, "RPBE": 0.8, "ωB97M-V": -3.4}, "spread_in_decades": 4.3}, {"celsius": 600, "log10_per_second": {"r²SCAN+rVV10": 5.0, "HSE06-D3(BJ)": 4.2, "rev-vdW-DF2": 5.9, "RPBE": 5.8, "ωB97M-V": 3.3}, "spread_in_decades": 2.6}]}]}, "states": {"about": "All of these are r²SCAN+rVV10's, unless a key names another method. An atom's number is its place in the cell, and a bonded neighbour is any atom within about 1.3 times the sum of the covalent radii, which at a saddle can be a mere contact. Energies count from the surface before the step, with any arriving gas far away. An imaginary wavenumber is from DFT's curvature along a direction that the optimiser's model gave, so its size is a lower limit. Stiff vibrations are the harmonic ones above 1300 cm⁻¹, of the atoms around the reacting bonds alone. Bader's charges are left out where their basins were doubtful, and on a slab with covalent bonds between like atoms, where their signs can mislead. Löwdin's are on another scale, and are too positive by the electrons that their orbitals miss, as their mean shows. A slab's gap and edges are those of the whole thin slab at its k-points, surface states and underside included, so they aren't the material's own. Those points omit Γ, so they can overstate even the slab's gap, and serve only to compare states. Where a molecule has no bound empty level, its LUMO is a state of its box. The dipole is the whole cell's, and is positive where its positive end is on top.", "in_order": [{"state": "the surface before the step", "is": "a minimum", "lengths_Å": {"Si49–Ge52": 2.45}, "bonded_neighbours_Å": {"Si49": "Cl73 2.05, Ge48 2.38, Ge41 2.38, Ge52 2.45", "Ge52": "Cl76 2.16, Si43 2.40, Si44 2.40, Si49 2.45"}, "loewdin_charges_e": {"Si49": 0.45, "Ge52": 0.25, "mean of all atoms": 0.04}, "gap_eV": {"r²SCAN+rVV10": 1.51, "HSE06-D3(BJ)": 1.95}, "band_edges_from_the_vacuum_eV": {"r²SCAN+rVV10": {"highest_filled": -6.22, "lowest_empty": -4.71}, "HSE06-D3(BJ)": {"highest_filled": -6.55, "lowest_empty": -4.6}}, "dipole_e_Å": -0.7}, {"state": "the arriving gas", "is": "a molecule of HCl", "lengths_Å": {"Cl81–H82": 1.28}, "stiff_vibrations_per_cm": [2972], "bonded_neighbours_Å": {"Cl81": "H82 1.28", "H82": "Cl81 1.28"}, "loewdin_charges_e": {"Cl81": -0.19, "H82": 0.28, "mean of all atoms": 0.05}, "homo_lumo_gap_eV": {"r²SCAN+rVV10": 7.77, "HSE06-D3(BJ)": 8.29}}, {"state": "the path's start", "is": "a minimum", "energy_eV": -0.18, "lengths_Å": {"Si49–Cl81": 5.15, "Ge52–H82": 3.95, "Cl81–H82": 1.29, "Si49–Ge52": 2.45}, "stiff_vibrations_per_cm": [2852], "bonded_neighbours_Å": {"Si49": "Cl73 2.05, Ge48 2.38, Ge41 2.38, Ge52 2.45", "Ge52": "Cl76 2.18, Si43 2.40, Si44 2.40, Si49 2.45", "Cl81": "H82 1.29", "H82": "Cl81 1.29"}, "loewdin_charges_e": {"Si49": 0.45, "Ge52": 0.24, "Cl81": -0.21, "H82": 0.25, "mean of all atoms": 0.04}, "gap_eV": {"r²SCAN+rVV10": 1.51, "HSE06-D3(BJ)": 1.95}, "dipole_e_Å": -0.91}, {"state": "the saddle", "is": "a saddle", "energy_eV": 1.54, "lengths_Å": {"Si49–Cl81": 3.07, "Ge52–H82": 1.83, "Cl81–H82": 1.84, "Si49–Ge52": 2.99}, "angles_deg": {"H82–Cl81–Si49": 29, "Ge52–Si49–Cl81": 64, "Cl81–H82–Ge52": 123, "Si49–Ge52–H82": 31}, "imaginary_wavenumber_per_cm": 677, "stiff_vibrations_per_cm": [1322], "bonded_neighbours_Å": {"Si49": "H82 1.71, Cl73 2.03, Ge41 2.37, Ge48 2.38", "Ge52": "H82 1.83, Cl76 2.14, Si44 2.38, Si43 2.40", "Cl81": "none", "H82": "Si49 1.71, Ge52 1.83"}, "loewdin_charges_e": {"Si49": 0.57, "Ge52": 0.41, "Cl81": -0.41, "H82": 0.04, "mean of all atoms": 0.04}, "gap_eV": {"r²SCAN+rVV10": 1.46, "HSE06-D3(BJ)": 1.92}, "dipole_e_Å": -0.83}, {"state": "the path's end", "is": "a minimum", "energy_eV": 0.05, "lengths_Å": {"Si49–Cl81": 2.06, "Ge52–H82": 1.57, "Cl81–H82": 2.53, "Si49–Ge52": 3.5}, "stiff_vibrations_per_cm": [1878], "bonded_neighbours_Å": {"Si49": "Cl81 2.06, Cl73 2.08, Ge41 2.40, Ge48 2.40", "Ge52": "H82 1.57, Cl76 2.14, Si43 2.37, Si44 2.37", "Cl81": "Si49 2.06", "H82": "Ge52 1.57"}, "loewdin_charges_e": {"Si49": 0.68, "Ge52": 0.4, "Cl81": -0.19, "H82": -0.11, "mean of all atoms": 0.04}, "gap_eV": {"r²SCAN+rVV10": 1.52, "HSE06-D3(BJ)": 1.96}, "dipole_e_Å": -0.69}]}, "structures": {"about": "Positions in Å of the reacting groups and the atoms that hold them, with the vacuum along +z. The minima and saddles are r²SCAN+rVV10's. The slab is periodic in its plane, so two bonded atoms may be printed a cell apart.", "the path's start": "Ge41 4.14 6.75 13.77; Si43 3.99 1.38 13.72; Si44 6.77 4.16 13.72; Ge48 1.40 4.01 13.76; Si49 3.20 4.95 15.01; Ge52 4.93 3.22 14.94; Cl73 2.74 5.40 16.95; Cl76 5.50 2.67 16.97; Cl81 2.86 2.73 19.64; H82 3.70 2.74 18.66", "the saddle": "Ge41 4.19 6.76 13.72; Si43 3.95 1.35 13.77; Si44 6.83 4.23 13.66; Ge48 1.36 3.99 13.84; Si49 3.06 5.15 15.04; Ge52 5.19 3.05 14.92; Cl73 2.53 6.11 16.75; Cl76 6.12 2.46 16.76; Cl81 2.70 2.77 16.95; H82 3.72 3.74 15.76", "the path's end": "Ge41 4.15 6.74 13.80; Si43 3.99 1.28 13.68; Si44 6.87 4.17 13.68; Ge48 1.42 4.01 13.81; Si49 2.78 5.38 15.23; Ge52 5.24 2.91 14.85; Cl73 1.37 6.79 15.84; Cl76 5.66 2.49 16.90; Cl81 3.34 4.83 17.13; H82 4.12 4.02 14.87"}, "run_times": ["r²SCAN+rVV10 relaxation, with the learned potential PET-MAD choosing the steps, 5 runs (80 to 82 atoms): 38 to 120 s each on 16 vCPUs (AMD EPYC, Intel Xeon Platinum 8259CL).", "r²SCAN+rVV10 single point, with a search for lower electronic states, 8 runs (80 to 82 atoms): 54 to 142 s each on 16 vCPUs (AMD EPYC, Intel Xeon, Intel Xeon 6975P-C).", "search for the step's paths with the learned potential PET-MAD and D3(BJ) (82 atoms): 4,059 s on 16 vCPUs (AMD EPYC).", "starts for a second search with the learned potential PET-MAD and D3(BJ) (82 atoms): 198 s on 8 vCPUs (Intel Xeon).", "searches for saddles and their ends with a learned potential, and not DFT (82 atoms): 93 s on one shared H100.", "single points on a second search's paths with the learned potential PET-MAD and D3(BJ) (82 atoms): 42 s on 4 vCPUs (AMD EPYC).", "r²SCAN+rVV10 relaxation of a molecule in the DFT code, with the learned potential PET-MAD choosing the steps (2 atoms): 11 s on 8 vCPUs (AMD EPYC).", "r²SCAN+rVV10 single point of a molecule in the DFT code, with a search for lower electronic states (2 atoms): 14 s on 8 vCPUs (AMD EPYC).", "r²SCAN+rVV10 search for saddles and their ends in the DFT code, with the learned potential PET-MAD choosing the steps (82 atoms): 637 s on 16 vCPUs (AMD EPYC).", "rev-vdW-DF2 single point, with a search for lower electronic states, 2 runs (80 to 82 atoms): 82 to 88 s each on 16 vCPUs (AMD EPYC, AMD EPYC 9755).", "RPBE single point, with a search for lower electronic states, 2 runs (80 to 82 atoms): 47 to 61 s each on 16 vCPUs (AMD EPYC, Intel Xeon 6975P-C).", "HSE06-D3(BJ) single point, with a search for lower electronic states (82 atoms): 15 s on one H100.", "ωB97M-V single point, with a search for lower electronic states (82 atoms): 35 s on one H100.", "rev-vdW-DF2 single point of a molecule in the DFT code, with a search for lower electronic states (2 atoms): 8 s on 8 vCPUs (AMD EPYC).", "RPBE single point of a molecule in the DFT code, with a search for lower electronic states (2 atoms): 5 s on 8 vCPUs (AMD EPYC).", "HSE06-D3(BJ) single point of a molecule in the DFT code, with a search for lower electronic states (2 atoms): 11 s on 8 vCPUs (AMD EPYC).", "ωB97M-V single point of a molecule in the DFT code, with a search for lower electronic states (2 atoms): 29 s on 8 vCPUs (AMD EPYC).", "HSE06-D3(BJ) single point, with a search for lower electronic states (80 atoms): 13 s on one H200.", "ωB97M-V single point, with a search for lower electronic states (80 atoms): 35 s on one H200.", "rev-vdW-DF2 single points on 3 structures in the DFT code, with a search for lower electronic states (82 atoms): 310 s on 16 vCPUs (Intel Xeon).", "RPBE single points on 3 structures in the DFT code, with a search for lower electronic states (82 atoms): 118 s on 16 vCPUs (AMD EPYC).", "HSE06-D3(BJ) single points on 3 structures in the DFT code, with a search for lower electronic states (82 atoms): 52 s on one H200.", "ωB97M-V single points on 3 structures in the DFT code, with a search for lower electronic states (82 atoms): 96 s on one H200.", "r²SCAN+rVV10 force constants by finite differences in the DFT code, 4 runs (80 to 82 atoms): 469 to 1,603 s each on 16 vCPUs (AMD EPYC, Intel Xeon).", "r²SCAN+rVV10 force constants by finite differences in the DFT code (2 atoms): 21 s on 8 vCPUs (AMD EPYC)."]}